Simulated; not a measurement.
{"property": "binding of a point defect to a dislocation", "host": "GaN", "host_structure": "wurtzite", "dislocation": "threading mixed (a+c) dislocation", "burgers_vector": "1/3⟨11-23⟩, 6.08 Å long", "line": "[0001]", "glide_plane": "{1-100}", "form": "a bonding from a further search, split or spread over 8 Å", "defect": "Li in place of Ga", "series": ["Substitutes for Ga, and its vacancy, at the threading mixed (a+c) dislocation in GaN, by defect", "Li in place of Ga at the dislocations of GaN, by dislocation"], "definition": "The defect's energy in the perfect crystal less that at its best place found at the core, each over the same cell without it, so that a positive value means attraction. The defect is defined by the atoms added and removed, and may take any shape. The main value has the Fermi level at the middle of each method's own gap, and on each side the charge that HSE06 makes stable there, among those found. The cores' own bands keep their filling.", "cell": "A periodic cell of 672 atoms, 10.4 Å long along the line, has two straight dislocations of opposite sign. Each lies 17 Å from the nearest other, and the cell was strained to cancel its mean stress, except along the line. One dislocation takes the defect.", "method": "Plane-wave PAW DFT in our DFT code, at 0 K, with no vibrations or spin–orbit coupling. Every run has a cutoff of 330 eV (the middle of its fade, and below the program's default for many elements) and Gaussian smearing of 0.01 eV. r²SCAN relaxed the structures, at its own lattice. The values in HSE06 and a dielectric-dependent r²SCAN hybrid (18.4% exact exchange, which is 1/ε∞ in r²SCAN) are single points on those. Each supercell's energy follows our DFT code's search for lower electronic states, magnetic ones included. The reference is a perfect supercell of 672 atoms with the same length along the line. Forces are under 0.02 eV/Å, at the k-point (¼, ¼, ¼). Charged cells have Kumagai and Oba's correction, with r²SCAN's static permittivity (a mean of 9.9), and the two cells are aligned by the potential at the atoms farthest from the cores. A charge counts only where our own test finds its carriers bound to the defect, and not spread through the cell or along a core. A carrier that only a hybrid's own relaxation would trap is missed.", "search": "At the core the learned potential PET-MAD made 64 relaxations, from unlike sites and from random leaps. At each charge of the main search another learned potential relaxed 44 starts. DFT relaxed 16 structures: the lowest of those and some sites picked for their strain or bonding, and at other charges its own lowest and some with a bond opened. The perfect crystal was searched likewise, with 10 in DFT.", "known_errors": "This kind of calculation missed its small check against measurements. In Si, r²SCAN binds neutral O 44% and neutral B 90% more strongly than measured, and neutral Au 53% more weakly, though measurements average over sites. A weaker check of sites, mostly against images of nitride alloys, passed with 9 of 10: in eight cases in GaN, AlN and diamond (four from one experiment) r²SCAN puts the solute on the observed side of the core, as its size alone would, and in GaN it picks the dislocation that gathers more Al, but not the one that gathers more Mg. Binding energies in other hosts, and the charge levels, are unchecked. In 15 repeats, a cell with 1.8 times the atoms changed r²SCAN's binding by 0.025 eV (3%) on average, and by up to 0.08 eV (20%) for a charged dopant in GaAs. In 5, a longer line changed it by 0.016 eV (1%) on average. In 29 random cases, two searches from different seeds, one twice as wide and neither with exchanges of atoms, gave main values within 0.05 eV in 25. For a vacancy and an interstitial in SiC they differed by 0.6 and 0.7 eV (19 and 66%). In 6 cases the energy at some charge differed by over 0.1 eV, so the other charges and the levels are less sure. On 67 bindings in 14 semiconductors, r²SCAN in VASP differed by 0.024 eV (2%) on average, and at most by 0.18 eV (43%), for Cu in InP. That leaves out five in which VASP ended in another spin state, and those in which it gave no value. In 58 tests of r²SCAN, PBEsol and RPBE on small cells, these settings gave forces within 0.5% of those at 600 eV with the default cores.", "charge": {"at_the_core": 0, "in_the_perfect_crystal": -2}, "binding_energy_eV": {"r²SCAN": 2.49, "HSE06": 2.94, "dielectric-dependent r²SCAN hybrid": 2.7}, "by_charge": {"+2": {"r²SCAN at the core": "leaves holes in a band", "r²SCAN in the perfect crystal": "leaves holes in a band"}, "+1": {"r²SCAN at the core": "4 N at 1.98–2.31 Å, 1.0 μB", "r²SCAN in the perfect crystal": "4 N at 1.99–2.22 Å, 3.0 μB", "binding_eV": {"r²SCAN": 4.53, "HSE06": 5.69}}, "0": {"r²SCAN at the core": "4 N at 1.90–2.36 Å, 0.0 μB", "r²SCAN in the perfect crystal": "4 N at 1.94–2.13 Å, 2.0 μB", "binding_eV": {"r²SCAN": 3.88, "HSE06": 4.54}}, "−1": {"r²SCAN at the core": "3 N at 1.93–1.99 Å, 1.0 μB", "r²SCAN in the perfect crystal": "4 N at 1.97–2.36 Å, 1.0 μB", "binding_eV": {"r²SCAN": 2.6, "HSE06": 2.64}}, "−2": {"r²SCAN at the core": "3 N at 1.85–1.97 Å, 0.0 μB", "r²SCAN in the perfect crystal": "4 N at 2.04 Å, 0.0 μB", "binding_eV": {"r²SCAN": 1.85, "HSE06": 1.9}}}, "charge_levels": {"about": "Transitions between the charges that count, in eV above the perfect crystal's valence edge, so with no shallow, hydrogen-like ones. HSE06 has only the charges that r²SCAN makes stable, or nearly so, in or near its gap, at the core or in the crystal. The core's are given only within the window in which the clean core stays neutral, as judged by the clean array's bands and by opening or forming a bond to trap two carriers, with like trials of one.", "r²SCAN": {"crystal's_gap": 2.37, "in_the_perfect_crystal": {"0/−1": 0.25, "−1/−2": 0.73}, "at_the_core": {"+1/0": 0.62, "0/−2": 1.5}}, "HSE06": {"crystal's_gap": 3.21, "in_the_perfect_crystal": {"+1/0": 0.03, "0/−1": 0.41, "−1/−2": 1.19}, "at_the_core": {"+1/0": 1.17, "0/−2": 2.12}}}, "by_place": {"about": "r²SCAN's binding at each unlike place that it relaxed, with the charge 0 there and in the perfect crystal. It leaves out 3 where the defect didn't hold that charge or the other dislocation changed, which may be lower.", "columns": ["x from the core's middle (Å)", "y", "the clean site's volume (% over the crystal's)", "nearest atoms", "binding (eV)"], "rows": [[0.5, 3.9, 8.5, "4 N at 1.90–2.36 Å, with 0 μB, for 2 in the crystal", 3.88], [0.7, -4.1, 16.0, "3 N at 1.98–2.09 Å, with 0 μB, for 2 in the crystal", 2.58]]}, "structures_in_r²SCAN": {"about": "Of the main states. Atoms are given in Å from the guest, with z along the line, and at the core y normal to {1-100}. The crystal's nearest neighbours are 1.95 Å apart. A Löwdin charge depends on its basis, and suits only a comparison of the two places.", "clean_core": {"period_ang": 5.18, "in_5.18_ang_of_line": {"rings_of_3_4_5_or_7_atoms": {"4": 2}, "atoms_without_their_four_usual_neighbours": {"Ga bonded to 3 N": 2, "N bonded to 3 Ga": 2}}, "shortest_and_longest_bonds_ang": {"Ga–N": [1.84, 2.31]}, "least_and_greatest_bond_angle_deg": [81, 143]}, "at_the_core": {"ang_from_the_core's_middle": 4.0, "side": "the extra half-plane's (compressed)", "clean_site's_Voronoi_volume_percent_over_the_crystal's": 8.5, "clean_site's_neighbours": {"N": 3}, "electron's_potential_energy_at_the_clean_site_over_the_far_atoms'_eV": -0.65, "nearest_atoms": "4 N at 1.90–2.36 Å", "ang_off_its_site": 0.74, "host_atoms_that_moved_over_0.3_bonds": 2, "Lowdin_charge_e": 0.82, "moment_added_to_the_cell_muB": 0.0, "atoms": ["Li 0.00 0.00 0.00", "N -0.69 0.65 1.65", "N -1.54 1.19 0.43", "N 1.09 1.37 -0.97", "N 0.81 -2.04 0.86", "Ga 0.86 -2.22 -1.09", "Ga -1.37 1.25 -1.94", "Ga 1.08 1.31 2.15", "Ga -1.08 -1.99 1.58", "Ga 2.69 0.40 -0.65", "N -1.07 -2.06 -1.61", "N 2.66 0.47 1.29", "N -0.25 0.23 -3.17", "N 2.45 -1.34 -1.61", "N -2.78 -1.47 0.78", "Ga 2.45 -1.40 1.63", "Ga -2.77 -1.33 -1.16", "Ga 1.30 3.09 -0.15", "Ga 1.34 1.27 -2.85", "Ga -3.20 0.35 1.10"]}, "in_the_perfect_crystal": {"nearest_atoms": "4 N at 2.04 Å", "ang_off_its_site": 0.03, "host_atoms_that_moved_over_0.3_bonds": 0, "Lowdin_charge_e": 0.78, "moment_added_to_the_cell_muB": 0.0, "charge_correction_eV": 0.23, "atoms": ["Li 0.00 0.00 0.00", "N 1.67 -0.96 -0.66", "N 0.00 1.93 -0.66", "N -1.67 -0.96 -0.66", "N 0.00 0.00 2.04", "Ga -1.58 -0.91 -2.54", "Ga 0.00 1.82 -2.54", "Ga 1.58 -0.91 -2.54", "Ga -3.14 -0.02 0.00", "Ga 3.14 -0.02 0.00", "Ga 1.56 2.73 0.00", "Ga -1.59 -2.71 0.00", "Ga -1.56 2.73 0.00", "Ga 1.59 -2.71 0.00", "Ga 1.56 -0.90 2.58", "Ga -1.56 -0.90 2.58", "Ga 0.00 1.80 2.58", "N 0.00 0.00 -3.23"]}}, "run_times": ["r²SCAN relaxation of the host alone in the dipole's cell, with a search for lower electronic states, in our DFT code (672 atoms): 1,044 s on 32 vCPUs (AMD EPYC).", "a search of a defect's sites and shapes, with the learned potential PET-MAD, 2 runs (672 atoms): 172 to 281 s each on 16 vCPUs (AMD EPYC).", "r²SCAN relaxation of the defect in the dipole's cell, with a search for lower electronic states, in our DFT code, 16 runs (672 atoms): 42 to 316 s each on one H100.", "relaxations with a learned potential, and not DFT, 10 runs (672 atoms): 4 to 20 s each on one shared H100.", "r²SCAN relaxation of the host after the guest has left, in the dipole's cell, with a search for lower electronic states, in our DFT code, 4 runs (672 atoms): 41 to 67 s each on one H100.", "HSE06 single point of the defect in the dipole's cell, with a search for lower electronic states, in our DFT code, 4 runs (672 atoms): 85 to 90 s each on one H100.", "HSE06 single point of the host alone in the dipole's cell, with a search for lower electronic states, in our DFT code (672 atoms): 86 s on one H100.", "r²SCAN relaxation of carriers that the clean core traps, in the dipole's cell, with a search for lower electronic states, in our DFT code, 10 runs (672 atoms): 954 to 6,471 s each on 32 vCPUs (AMD EPYC, Intel Xeon).", "r²SCAN relaxation of the host after the guest has left, in the dipole's cell, with a search for lower electronic states, in our DFT code (672 atoms): 1,127 s on 32 vCPUs (AMD EPYC).", "HSE06 single point of carriers that the clean core traps, in the dipole's cell, with a search for lower electronic states, in our DFT code, which lacked memory, which ended unfinished: 1,293 s on 60 vCPUs (Intel Xeon).", "HSE06 single point of carriers that the clean core traps, in the dipole's cell, with a search for lower electronic states, in our DFT code (672 atoms): 4,823 s on 32 vCPUs (Intel Xeon).", "dielectric-dependent r²SCAN hybrid single point of the defect in the dipole's cell, with a search for lower electronic states, in our DFT code (672 atoms): 108 s on one H100.", "dielectric-dependent r²SCAN hybrid single point of the host alone in the dipole's cell, with a search for lower electronic states, in our DFT code (672 atoms): 103 s on one H200.", "r²SCAN relaxation of the host alone in the perfect supercell, with a search for lower electronic states, in our DFT code (672 atoms): 531 s on 32 vCPUs (AMD EPYC).", "r²SCAN relaxation of the defect in the perfect supercell, with a search for lower electronic states, in our DFT code, 10 runs (672 atoms): 38 to 324 s each on one H100.", "HSE06 single point of the defect in the perfect supercell, with a search for lower electronic states, in our DFT code, 4 runs (672 atoms): 86 to 118 s each on one H100.", "HSE06 single point of the host alone in the perfect supercell, with a search for lower electronic states, in our DFT code (672 atoms): 81 s on one H100.", "dielectric-dependent r²SCAN hybrid single point of the defect in the perfect supercell, with a search for lower electronic states, in our DFT code (672 atoms): 108 s on one H100.", "dielectric-dependent r²SCAN hybrid single point of the host alone in the perfect supercell, with a search for lower electronic states, in our DFT code (672 atoms): 99 s on one H200."]}